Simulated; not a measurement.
{"formula": "Cd4TeSe3", "space_group": "P-43m", "property": "vacancy", "of": {"defect": "Cd vacancy", "charge": 0}, "method": {"name": "r²SCAN+rVV10 supercell, relaxed in a fixed cell", "program": "dft", "known_error": "In 25 pure metals the vacancy's energy was 0.3 eV from the measured one on average and up to 1.1 eV off, and five vacancies other than O's in compounds with a gap were 0.2 to 1.1 eV too low; no alloy or metallic compound was checked, and of magnetic compounds only two oxides, whose O vacancies were 0.3 and 0.9 eV too high."}, "notes": ["It is in a supercell of 64 atoms that repeats every 12.4 Å.", "In the compound the chemical potential of Cd is at most its element's, and wherever it is lower, the vacancy costs less by as much.", "Only the neutral defect was calculated, though in a crystal with a gap a charged one may cost less.", "The values leave out spin–orbit coupling.", "The remaining notes are on the crystal's structure and ground state.", "Without spin–orbit coupling, a narrow gap in r²SCAN+rVV10 of a compound of Sb, Te, Hg or Tl can be too wide as well as too narrow.", "With spin–orbit coupling a gap in r²SCAN+rVV10 is usually too narrow, so it needn't be nearer the real one than the gap without."], "caution": "Some of these results are doubtful; see the notes after them.", "structure": {"cell": {"a": 6.206}, "sites": [["Cd", "4e", 0.2589, 0.2589, 0.2589], ["Te", "1a", 0, 0, 0], ["Se", "3c", 0, 0.5, 0.5]], "relaxed_in": "r²SCAN+rVV10", "starting_structure": "an ordered model of a disordered alloy, made by putting other elements into a structure from the Materials Project or the Crystallography Open Database and relaxing it with the learned potential PET-OMat"}, "values": {"formation_energy_with_its_atom_put_in_its_element_eV": 3.28, "element_as": "hcp Cd (space group P6_3/mmc)", "change_of_net_moment_muB": 0.0}, "ground_state": {"method": "r²SCAN+rVV10", "program": "dft", "energy_above_hull_meV_per_atom": 11, "magnetic_order": "none"}, "notes_on_the_results": {"notes": ["With no atom moved, it would take 3.79 eV in a run without spin, and perhaps far less with spin.", "Relaxing moves the nearest atoms: 3 Se by 0.16 to 0.53 Å inwards; 1 Te by 0.81 Å inwards. The only distance that shortens by 0.4 Å or more, to under 3.6 Å, is Se–Te, from 4.39 to 2.61 Å.", "The crystal's gap in r²SCAN+rVV10 is 0.93 eV, and the vacancy leaves no level deep in it, and no free electrons or holes.", "A learned potential (PET-OMat) gave DFT its first guess, and found no other low minimum by pushing the atoms around this vacancy. Two further starting structures for DFT had a new bond between two of the vacancy's anions. One of those gave the lowest form. Also relaxed: the same site from its first guess, 0.07 eV higher (its largest move is Te's 0.43 Å); the same site from a starting structure with bonded anions, 0.40 eV higher (its largest move is Se's 0.99 Å and its shortest new contact is Se–Se at 2.41 Å)."]}, "run_times": {"this_property": ["The learned potential PET-OMat, relaxations of a supercell with a vacancy (63 atoms, 1 defect position): 26 s on 16 vCPUs (Intel Xeon).", "r²SCAN+rVV10 relaxation in a fixed cell, 7 runs (2×2×2 k-mesh): from 61 s (63 atoms, 5 steps) to 2.0 min (63 atoms, spin-polarised, 5 steps) on 16 vCPUs (AMD EPYC), summing to 10 min.", "r²SCAN+rVV10 single point, 12 runs (63 atoms): from 41 s (2×2×2 k-mesh) to 3.1 min (3×3×3 k-mesh, spin-polarised) on 16 vCPUs (AMD EPYC), summing to 19 min.", "r²SCAN+rVV10 single point, 2 runs (8 atoms): 5 s (4×4×4 k-mesh) and 23 s (6×6×6 k-mesh) on 4 vCPUs (AMD EPYC).", "Together these used 8.0 vCPU-hours.", "Its runs, timed or not, include those on the perfect crystal, but not any shared ones behind its element's energy."]}}